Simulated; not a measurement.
{"formula": "Tl2FeTiO6", "space_group": "R3", "property": "orbital make-up of the electronic states", "method": {"name": "r²SCAN+U (U = 2.5 eV on Fe and 1.4 eV on Ti), with Löwdin's projections of the states", "program": "our DFT code", "known_error": "In our tests on eleven compounds of Cr to Ni, VASP's U, which acts on other orbitals than our DFT code's, gave the d states 1 to 9 points more of the valence edge, in one made the lowest empty state another band's, and moved the d states' centre up by up to 0.4 eV and the anion's p down by up to 0.6 in the five where those were compared, while another choice of orbitals often changes a share by 10 to 60% of itself."}, "notes": ["Our DFT code projects the states on free atoms' orbitals, made orthogonal by Löwdin's method, and our own script averages over energy, so counts and shares are approximate.", "A shell's centre is the mean energy of the middle 80% of its filled states, over all its element's atoms, and its marks are the means around their 10% and 90% points. Its count includes its share of the bonds, so a formally empty shell has one too.", "What a shell has below the lowest energy that is counted, as in the 2s bands of N, O and F, is left out, so its count can be short.", "Energies are from the Fermi level, and states are counted down to −12 eV, or −17 for Tl 6s. A shell may have gaps between its marks, so its centre is a mean and needn't be a level. Weight in a distant band can pull a mark far out, and the centre too.", "The U lowers the filled states of the shell that it acts on and raises the empty ones, so these figures depend on its size.", "Densities of states are of both spins, and are converged to about 5%, except beside narrow peaks and in dips. Those at the Fermi level are averaged over about 0.1 eV, so beside a steep edge they take in its tail.", "The rest of the states lies in shells that aren't named, such as most elements' outer s, or in no orbital, as between the atoms. Most metals' empty p shells aren't projected on, so their neighbours' counts and shares take in part of that weight.", "These states are calculated without spin–orbit coupling, which would split Tl 6p.", "The remaining notes are on the crystal's structure and ground state.", "r²SCAN+U can choose the wrong magnetic order, or give one to a crystal that really has none."], "caution": "The crystal's structure or ground state is in some doubt; see the notes after the results.", "values": {"filled_shells": {"Tl 6s": {"electrons_per_atom": 1.0, "centre_eV": -5.69, "lower_mark_eV": -7.9, "upper_mark_eV": -0.2}, "Tl 6p": {"electrons_per_atom": 0.7, "centre_eV": -4.71, "lower_mark_eV": -6.8, "upper_mark_eV": -2.9}, "Fe 3d": {"electrons_per_atom": 5.6, "centre_eV": -7.23, "lower_mark_eV": -8.3, "upper_mark_eV": -3.3}, "Ti 3d": {"electrons_per_atom": 1.9, "centre_eV": -4.74, "lower_mark_eV": -7.0, "upper_mark_eV": -2.4}, "O 2p": {"electrons_per_atom": 5.0, "centre_eV": -4.03, "lower_mark_eV": -6.8, "upper_mark_eV": -2.3}}, "states_at_the_fermi_level_per_eV_per_atom": 0.14, "mean_states_per_eV_per_atom_in_ranges_from_the_fermi_level": {"−1.5 to 0 eV": 0.066, "−0.3 to 0 eV": 0.21, "0 to 0.3 eV": 0.1, "0 to 1.5 eV": 0.38}, "shares_at_the_fermi_level_percent": {"Tl 6s": 43, "O 2p": 32, "Ti 3d": 9, "Fe 3d": 9, "Tl 6p": 3, "the rest": 4}, "states_at_the_fermi_level_per_eV_per_atom_of_its_element": {"Tl 6s": 0.3, "Tl 6p": 0.02, "Fe 3d": 0.12, "Ti 3d": 0.12, "O 2p": 0.072}}, "structure": {"cell": {"a": 5.471, "c": 13.814}, "sites": [["Tl", "3a", 0, 0, 0], ["Tl", "3a", 0, 0, 0.4952], ["Fe", "3a", 0, 0, 0.2341], ["Ti", "3a", 0, 0, 0.7372], ["O", "9b", 0.0669, 0.7234, 0.3079], ["O", "9b", 0.0979, 0.3358, 0.8057]], "relaxed_in": "r²SCAN+U (U = 2.5 eV on Fe and 1.4 eV on Ti)", "starting_structure": "a calculated one from the Alexandria database"}, "ground_state": {"method": "r²SCAN+U", "program": "our DFT code", "energy_above_hull_meV_per_atom": 128, "magnetic_order": "antiferromagnetic"}, "notes_on_the_results": {"notes": ["Within 1.5 eV of the Fermi level the density of states, per eV and atom and averaged over about 0.1 eV, is highest (1.02) at +1.20 eV. It stays above half of that from +1.02 to +1.38 eV. Unaveraged, it is under 0.002, as in a gap or a very light band, from about −1.76 to −1.06 eV.", "The remaining notes are on the crystal's structure and ground state.", "The electrons with a U may settle in several states, and this is the lowest that a search found in this cell.", "The crystal comes out as a metal with its U, which suits insulators: a U favours moments, and an order of charges or orbitals that would open a gap can be missed."]}, "run_times": {"this_property": ["Our DFT code, r²SCAN+U single point with density of states (20 atoms, 8×8×8 k-mesh, 14×14×14 k-mesh for the density of states, spin-polarised): 2.7 min on 16 vCPUs (AMD EPYC)."]}}